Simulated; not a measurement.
{"formula": "Cs3Sc2ThTe6", "space_group": "C2/m", "property": "relaxed structure and formation energy", "method": {"name": "r²SCAN+rVV10", "program": "our DFT code"}, "notes": ["A learned potential took the relaxation's first steps, and DFT finished it. No distortion of lower symmetry was looked for, except any that an order of spins or orbitals brings, so the crystal may be unstable against one.", "The values with spin–orbit coupling rest on a further run, with no atom moved. All the others leave it out. In our tests on ThN and ThTe, the coupling raised the formation energy by 0.01 eV per atom in our DFT code, but by 0.06 and 0.03 in VASP.", "The hull is built from a list of measured and predicted phases of these elements, in the same method. Most of those were relaxed by a learned potential and then loosely by DFT, which in a few left the potential's cell as it was.", "In our tests the cohesive energies of 22 transition metals missed by 0.4 eV per atom on average, and a compound carries its elements' errors in proportion.", "In our tests the cohesive energies of Th to Cm missed by up to 1 eV per atom.", "The states at the Fermi level are averaged over about 0.1 eV.", "A label such as Cs1 counts that element's sites, in the structure's order.", "The formation energy is relative to bcc Cs, hcp Sc (ferromagnetic in r²SCAN+rVV10, unlike the real metal; the moments lower that metal by about 40 meV per Sc atom), fcc Th and trigonal Te.", "Our list of phases has no other structure of this formula, so none was compared.", "Thorium has no stable isotope, so this crystal is radioactive."], "structure": {"cell": {"a": 7.599, "b": 13.159, "c": 9.246, "beta": 105.94}, "sites": [["Cs", "2a", 0, 0, 0], ["Cs", "4g", 0, 0.3386, 0], ["Sc", "4h", 0, 0.1673, 0.5], ["Th", "2d", 0, 0.5, 0.5], ["Te", "4i", 0.2136, 0, 0.6871], ["Te", "8j", 0.2376, 0.3258, 0.6896]], "relaxed_in": "r²SCAN+rVV10", "before_relaxation": {"source": "a calculated one from the Alexandria database", "space_group": "C2/m", "cell": {"a": 7.684, "b": 13.309, "c": 9.306, "beta": 106}, "sites": [["Cs", "2a", 0, 0, 0], ["Cs", "4g", 0, 0.3372, 0], ["Sc", "4h", 0, 0.1671, 0.5], ["Th", "2d", 0, 0.5, 0.5], ["Te", "4i", 0.2141, 0, 0.686], ["Te", "8j", 0.2365, 0.3262, 0.6875]]}}, "values": {"formation_energy_eV_per_atom": -1.454, "energy_above_hull_meV_per_atom": 9, "cohesive_energy_eV_per_atom": 4.13, "band_gap_eV": 0.0, "states_at_fermi_level_per_eV_per_atom": 0.47, "unenhanced_sommerfeld_coefficient_mJ_per_K2_per_mol_of_atoms": 1.1, "density_g_per_cm3": 5.55, "volume_Å3_per_atom": 37.04, "magnetic_order": "none", "formation_energy_with_spin_orbit_eV_per_atom": -1.448, "band_gap_with_spin_orbit_eV": 0.0, "states_at_fermi_level_with_spin_orbit_per_eV_per_atom": 0.46, "dimensions_of_bonding": 3, "is_polar": false, "nearest_neighbours_Å": {"Sc–Te": 2.99, "Th–Te": 3.13, "Cs–Te": 3.69}, "neighbours": {"Cs1": "6 Te (2 at 3.69 and 4 at 3.78 Å)", "Cs2": "6 Te (2 at 3.71, 2 at 3.76 and 2 at 3.79 Å)", "Sc": "6 Te (4 at 2.99 and 2 at 3.00 Å) [ScTe₆ octahedron, angles 85 to 92°]", "Th": "6 Te (2 at 3.13 and 4 at 3.14 Å) [ThTe₆ octahedron, angles 86 to 94°]", "Te1": "2 Sc at 2.99 Å, 1 Th at 3.13 Å and 3 Cs (1 at 3.69 and 2 at 3.76 Å)", "Te2": "2 Sc at 2.99 and 3.00 Å, 1 Th at 3.14 Å and 3 Cs (1 at 3.71, 1 at 3.78 and 1 at 3.79 Å)"}, "lowest_mixture_of_other_formulas": [{"formula": "CsScTe2", "space_group": "P6_3/mmc", "share_of_atoms": 0.667, "formation_energy_eV_per_atom": -1.485, "structure_is_from": "Alexandria"}, {"formula": "Cs2ThTe3", "space_group": "C2/m", "share_of_atoms": 0.25, "formation_energy_eV_per_atom": -1.466, "structure_is_from": "Alexandria"}, {"formula": "ThTe", "space_group": "Pm-3m", "share_of_atoms": 0.083, "formation_energy_eV_per_atom": -1.277, "structure_is_from": "the Materials Project"}], "energy_above_that_mixture_meV_per_atom": 9}, "notes_on_the_results": {"notes": ["Through its 6 Te, Sc shares edges with 3 Sc and 3 Th. Through its 6 Te, Th shares edges with 6 Sc. That count leaves out Cs.", "The relaxed crystal is itself among the listed phases, one from Alexandria.", "No lower state came from starting with parallel spins. The first, coarse run had moments, which died in the relaxation.", "Its Fermi level lies about 0.3 eV above a gap of about 1.4 eV, with 1 electron between them for every 12 atoms."], "on_the_method": {"known_error": "On compounds with a large volume per atom in our tests, it missed measured formation enthalpies by 0.06 eV per atom and volumes by 1.7% on average. Its competing phases and elements may have used any of our builds. Put on one zero, their energies agreed within 0.13 meV per atom in nine of ten, but about one magnetic run in fifty ended in another state."}}, "run_times": {"relaxation_and_ground_state": ["The learned potential PET-MAD, first guess at the structure, which DFT may not use (12 atoms): 14 s on 4 vCPUs (Intel Xeon).", "Our DFT code, r²SCAN+rVV10 single point (12 atoms, 3×3×3 k-mesh, spin-polarised): 45 s on 4 vCPUs (Intel Xeon).", "Our DFT code, r²SCAN+rVV10 single point, 3 runs (12 atoms, 84 k-points, light settings): from 7 s to 12 s (both of those: spin-polarised) on 16 vCPUs, summing to 30 s.", "Our DFT code, r²SCAN+rVV10 relaxation, 3 runs (12 atoms): from 27 s (192 k-points, 2 steps) to 63 s (100 k-points, spin-polarised, 5 steps) on 16 vCPUs (Intel Xeon), summing to 2.2 min.", "Our DFT code, r²SCAN+rVV10 single point with band energies (12 atoms, 96 k-points, bands at 167 k-points): 16 s on 16 vCPUs (AMD EPYC).", "Our DFT code, r²SCAN+rVV10 single point with density of states (12 atoms, 48 k-points, 384-point k-mesh for the density of states): 15 s on 16 vCPUs (Intel Xeon).", "Our DFT code, r²SCAN+rVV10+SOC single point with density of states (12 atoms, 48 k-points, 384-point k-mesh for the density of states): 93 s on 16 vCPUs (Intel Xeon).", "Together these used 80 vCPU-minutes."]}}